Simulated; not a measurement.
{"property": "formation energy and charge levels of a defect in a 2D semiconductor or insulator", "host": "monolayer ZrS₂ (1T)", "formula": "ZrS2", "defect": "an interstitial of N inside the layer", "symbol": "N_i", "series": ["Interstitials in monolayer ZrS₂, with what is put in changing", "Monolayers with N as an interstitial, with the host changing"], "method": "Plane-wave PAW DFT in our DFT code, on a free-standing monolayer that repeats only in its plane, with no symmetry and no vibrations. r²SCAN+rVV10 made 79 rough relaxations in a cell of 36 sites at one k-point, from different sites, remade bonds, random moves and net spins, and from the lowest neutral shapes among 120 relaxations in a learned potential. The search had no starts from the learned potential PET-MAD. In 3,051 other cases its starts gave a neutral form over 0.1 eV (4% of a typical gap) below the other first starts' in 1.0%, and such a form of another defect in 2.4%. That test covered only neutral states. r²SCAN+rVV10 relaxed the lowest few at each charge in the main cell of 108 sites at Γ, and HSE06, which has no dispersion here, relaxed the lowest few of those, and each charge's shape at the next. r²SCAN+rVV10 also tried HSE06's lowest. rev-vdW-DF2 relaxed only r²SCAN+rVV10's lowest, or failing that HSE06's. Each of these three functionals has its own lattice, which is held. Forces were brought under 0.025 eV/Å. The charges from −2 to +2 were tried. The screened hybrid is a single point on HSE06's structure. It is r²SCAN with a share of exact exchange that follows the sheet's calculated screening, from 9% at short range to 100% at long range. Spin–orbit coupling is only in the values that name it, which are single points with any moment along the normal. Each listed charge's lowest state in the main cell was tested by our DFT code's search for lower electronic states. A charged cell is corrected to a lone defect by our own form of the dielectric-slab correction (after Komsa and others, Phys. Rev. X 4, 031044), with r²SCAN+rVV10's static polarisabilities and the far atoms' potentials.", "lab_check_and_known_error": "This kind missed its lab check for levels, sites and ionisation energies, and passed it for the type of doping. The levels were measured by tunnelling in Mo and W dichalcogenides on substrates, while these sheets are free, and are themselves uncertain by 0.1 to 0.35 eV. With spin–orbit shifts added, HSE06's one-electron levels missed 21 measured depths by 0.30 eV on average (14% of the gap, against a mark of 10%), mostly by being shallower, and ordered 87% of clearly different pairs rightly. Its charge transition levels missed 12 by 0.29 eV (15%), the screened hybrid's by 0.27 (14%), and both ordered only 55% rightly. HSE06 had the measured type of doping in 24 of 26 cases, and the site, shape or spin in 10 of 14, some of them measured on thicker crystals, and two hosts' ionisation energies missed by 3% on average. Before doubtful measurements were set aside those were 25 of 29, 10 of 15 and, for three hosts, 6%. No formation energy was checked against a measurement. In r²SCAN+rVV10, and mostly in Mo and W dichalcogenides, a cell about twice as large moved formation energies and levels by 0.02 eV on average (under 1% of the mean energy or gap), though a shallow carrier's can move by 0.2. In that functional VASP repeated 49 formation energies to 0.02 eV on average (0.7% of their mean size), and 99 levels to under 0.01 eV (0.3% of the gap). In 59 cases from across this kind, a search with three times the starts found an HSE06 state that was over 0.1 eV lower (4% of a typical gap) at 10 of 195 charges, by up to 0.85 eV, though at none in a Mo or W dichalcogenide.", "definitions": "A defect counts as named while its guests stay near their sites and no other atom leaves its own by most of a bond. Other defects of the same atoms, such as swaps, weren't searched in full. Charge transition levels are thermodynamic, between the lowest shapes and spins found at each charge, and include the weakly screened energy of charging a sheet in vacuum. Of the band gaps, only the screened hybrid's and G₀W₀'s have that energy too, so a level just beyond another method's edge (a negative depth) can be inside a free sheet's gap. The screened hybrid's depths can be a few tenths of an eV too large, as its gap is mostly wider than G₀W₀'s and lacks spin–orbit coupling. A substrate or a dielectric would narrow the gap, and make donors and acceptors shallower. A carrier spreads over the cell if its mean weight on the outer half of the atoms is over 60% of that on all. A charge that is only such a carrier isn't counted, and a method that doesn't hold a charge has no value for its levels. A defect that is positive at mid-gap acts as a donor, and one that is negative as an acceptor, while a neutral one may still be a deep trap. There two charges are given where a level lies within 0.1 eV, and a neutral defect's spread carrier counts as given up. The screening length is 2π times the in-plane polarisability. One-electron levels are Kohn–Sham eigenvalues above that method's valence band, aligned by the far atoms with no charge correction. They're among the ten bands on either side of the last filled one, less those that spread over the cell. Without spin or spin–orbit coupling each holds two electrons. HSE06's solid reservoirs have r²SCAN+rVV10's cells, which are scaled to its own minimum unless they hold layers, chains or molecules. In a limit that is rich in one of the host's elements, the monolayer sets the other's, and no further compound is considered. A method in which the monolayer is unstable against its elements has no such limits. Heights count from the bent sheet, and nearest atoms are in Å from the defect's middle, with z along the normal. Moments are Hirshfeld's. A small v is a vacancy.", "notes": ["In HSE06 and r²SCAN+rVV10 neutral N_i is metastable, since the same atoms are lower as another defect, which is described at the end. No barrier between them was calculated, and no other neutral value is of that form.", "In HSE06 the level to the charge +2 lies well inside the valence band, and isn't listed.", "At the charge -2, r²SCAN+rVV10 didn't hold a further electron at the defect."], "host_values": {"lattice_constants_Å": {"HSE06": [3.678], "r²SCAN+rVV10": [3.678], "rev-vdW-DF2": [3.664]}, "bonds_in_HSE06_Å": {"Zr–S": [2.56]}, "band_gap_eV": {"HSE06": 2.05, "screened hybrid": 2.86, "r²SCAN+rVV10": 1.54, "rev-vdW-DF2": 1.14, "r²SCAN+rVV10 with spin–orbit coupling": 1.49, "G₀W₀ from r²SCAN, on HSE06's structure": 2.77}, "valence_band_from_the_vacuum_eV": {"HSE06": -7.11, "screened hybrid": -7.51, "r²SCAN+rVV10": -6.8, "rev-vdW-DF2": -6.59, "r²SCAN+rVV10 with spin–orbit coupling": -6.76}, "static_screening_length_in_r²SCAN+rVV10_Å": 122.3, "carriers_trapped_by_the_perfect_sheet": {"about": "In the same cells and methods, the sheet with no defect was searched for a pair of holes or of electrons that traps itself, from joined atoms and broken bonds, and in HSE06 for a single carrier, from a few distortions. A positive depth means that they are lower trapped than in the band, and a negative one that the state is metastable. No barrier to trapping was calculated, and none of this was checked against a measurement.", "states": [{"carriers": "two holes", "structure_in_HSE06": "Of the host's atoms, these have drawn together: S–S from 3.68 to 2.08 Å. Of the host's atoms, these have drawn apart: S–Zr from 2.56 to 3.67 Å (×2). The sheet bends by 0.3 Å across the cell.", "transition": "(+2/0)", "above_the_valence_band_eV": {"HSE06": -0.04, "screened hybrid": 0.24, "r²SCAN+rVV10": -0.44}}]}, "formation_energy_eV_per_formula_unit": {"HSE06": -5.29, "r²SCAN+rVV10": -5.19, "rev-vdW-DF2": -4.7}}, "formation_energy_when_neutral_eV": {"caution": "Some of these results are doubtful; see the notes after them.", "from N₂ gas": {"HSE06": 2.14, "r²SCAN+rVV10": 1.67, "rev-vdW-DF2": 1.3}, "notes_on_the_results": {"caution": ["A carrier spreads over the cell, so this value depends on the cell's size. In r²SCAN+rVV10 it moves by +0.18 eV from Γ to the zone's boundary. At the charge 0 the same atoms were 0.3 eV lower as another defect, in HSE06, which isn't counted."]}}, "energy_released_as_the_free_neutral_atom_joins_the_sheet_eV": {"HSE06": 2.77, "r²SCAN+rVV10": 3.12, "rev-vdW-DF2": 3.86}, "charge_with_the_Fermi_level_at_mid_gap": {"HSE06": "-1", "screened hybrid": "-1", "r²SCAN+rVV10": "-1", "rev-vdW-DF2": "-1"}, "charges_stable_within_the_gap": {"HSE06": [1, -1], "screened hybrid": [1, -1]}, "charge_transition_levels": [{"transition": "(+1/0)", "caution": "Some of these results are doubtful; see the notes after them.", "from_the_vacuum_eV": {"HSE06": -6.2, "screened hybrid": -6.34, "r²SCAN+rVV10": -6.55, "rev-vdW-DF2": -6.73, "r²SCAN+rVV10 with spin–orbit coupling": -6.58}, "above_the_valence_band_eV": {"HSE06": 0.91, "screened hybrid": 1.17, "r²SCAN+rVV10": 0.25, "rev-vdW-DF2": -0.13, "r²SCAN+rVV10 with spin–orbit coupling": 0.17}, "below_the_conduction_band_eV": {"HSE06": 1.14, "screened hybrid": 1.69, "r²SCAN+rVV10": 1.28, "rev-vdW-DF2": 1.27, "r²SCAN+rVV10 with spin–orbit coupling": 1.32}, "notes_on_the_results": {"caution": ["A carrier spreads over the cell at one of the two charges, so this value depends on the cell's size. In r²SCAN+rVV10 it moves by +0.11 eV from Γ to the zone's boundary. At the charge 0 the same atoms were 0.3 eV lower as another defect, in HSE06, which isn't counted. In HSE06 the charge 0 is never the lowest (negative U)."]}}, {"transition": "(0/-1)", "caution": "Some of these results are doubtful; see the notes after them.", "from_the_vacuum_eV": {"HSE06": -6.89, "screened hybrid": -6.9, "r²SCAN+rVV10": -6.62, "rev-vdW-DF2": -6.42, "r²SCAN+rVV10 with spin–orbit coupling": -6.58}, "above_the_valence_band_eV": {"HSE06": 0.22, "screened hybrid": 0.61, "r²SCAN+rVV10": 0.18, "rev-vdW-DF2": 0.18, "r²SCAN+rVV10 with spin–orbit coupling": 0.18}, "below_the_conduction_band_eV": {"HSE06": 1.84, "screened hybrid": 2.25, "r²SCAN+rVV10": 1.35, "rev-vdW-DF2": 0.96, "r²SCAN+rVV10 with spin–orbit coupling": 1.32}, "notes_on_the_results": {"caution": ["A carrier spreads over the cell, so this is a shallow, band-like level whose depth is mostly set by the cell's size, above all in the screened hybrid. In r²SCAN+rVV10 it moves by -0.14 eV from Γ to the zone's boundary. At the charge 0 the same atoms were 0.3 eV lower as another defect, in HSE06, which isn't counted. In HSE06 the charge 0 is never the lowest (negative U)."]}}, {"transition": "(+1/-1)", "from_the_vacuum_eV": {"HSE06": -6.55, "screened hybrid": -6.62, "r²SCAN+rVV10": -6.58, "rev-vdW-DF2": -6.57, "r²SCAN+rVV10 with spin–orbit coupling": -6.58}, "above_the_valence_band_eV": {"HSE06": 0.56, "screened hybrid": 0.89, "r²SCAN+rVV10": 0.22, "rev-vdW-DF2": 0.02, "r²SCAN+rVV10 with spin–orbit coupling": 0.18}, "below_the_conduction_band_eV": {"HSE06": 1.49, "screened hybrid": 1.97, "r²SCAN+rVV10": 1.32, "rev-vdW-DF2": 1.11, "r²SCAN+rVV10 with spin–orbit coupling": 1.32}}], "agreement_of_the_methods": "HSE06, r²SCAN+rVV10 and rev-vdW-DF2 agree on the sign of the formation energy from the elements, and span 0.84 eV, or 39% of the largest. HSE06, screened hybrid, r²SCAN+rVV10 and rev-vdW-DF2 agree on its charge at mid-gap. From the vacuum, the 4 functionals' (+1/0) levels span 0.53 eV, or 26% of HSE06's gap. From the vacuum, the 4 functionals' (0/-1) levels span 0.48 eV, or 23% of HSE06's gap. From the vacuum, the 4 functionals' (+1/-1) levels span 0.07 eV, or 3% of HSE06's gap.", "states": [{"charge": 1, "method": "HSE06", "net_spin_μB": 0, "structure": "One S lies 0.75 Å outwards and 0.87 Å sideways from a site of S, with 1 N at 1.67 Å, 1 S at 2.11 Å and 2 Zr at 2.64 and 3.06 Å. From it, that site's other neighbours are 1 Zr at 3.69 Å. One N lies 0.62 Å inwards and 0.14 Å sideways from a site of S, with 1 S at 1.67 Å and 3 Zr at 2.18, 2.21 and 2.26 Å. Of the host's atoms, these have drawn apart: S–Zr from 2.56 to 3.80 Å. The sheet bends by 0.2 Å across the cell.", "Bader_charges_e": ["S +0.51", "N -1.61"], "one_electron_levels_in_the_gap_eV": {"HSE06": [], "r²SCAN+rVV10 with spin–orbit coupling": []}, "charge_correction_eV": 0.47, "nearest_atoms": ["S -0.40 0.26 -2.06", "N 0.40 -0.26 -0.68", "S -2.46 0.06 -1.64", "Zr 2.20 -1.12 0.17", "Zr 0.38 1.89 -0.13", "Zr -1.29 -1.22 0.47", "S 2.24 1.03 1.50", "S 0.50 -2.30 1.75", "S -1.45 1.06 1.56", "S -1.45 3.25 -1.38", "S -1.41 -3.20 -1.15", "S 2.17 -3.26 -1.29", "S 3.97 -0.14 -1.38", "S 2.22 3.04 -1.44"]}, {"charge": 0, "method": "HSE06", "net_spin_μB": 1, "structure": "One N lies 0.90 Å from the sheet's middle plane, with 1 S at 1.68 Å and 3 Zr at 2.03 and 2.24 (×2) Å. Of the host's atoms, these have drawn apart: S–Zr from 2.56 to 3.68 Å. The sheet bends by 0.2 Å across the cell.", "Bader_charges_e": ["N -1.56"], "holes_spread_over_the_cell": 1, "one_electron_levels_in_the_gap_eV": {"HSE06": [], "r²SCAN+rVV10 with spin–orbit coupling": []}, "nearest_atoms": ["N 0.00 0.00 -0.99", "S 0.93 0.54 -2.28", "Zr -1.44 -0.83 0.18", "Zr 2.01 -0.80 -0.40", "Zr 0.31 2.14 -0.40", "S -1.48 1.37 1.42", "S 0.45 -1.97 1.42", "S 2.13 1.23 1.15", "S -1.58 -2.98 -1.35", "S -3.37 0.12 -1.35", "S 2.08 -3.06 -1.59", "S -1.61 3.33 -1.59"], "next_states_found": [{"higher_by_eV": {"HSE06": 0.94}, "net_spin_μB": 1, "structure": "One S lies 0.74 Å outwards and 0.87 Å sideways from a site of S, with 1 N at 1.67 Å, 1 S at 2.11 Å and 2 Zr at 2.64 and 3.05 Å. From it, that site's other neighbours are 1 Zr at 3.69 Å. One N lies 0.63 Å inwards and 0.14 Å sideways from a site of S, with 1 S at 1.67 Å and 3 Zr at 2.18, 2.22 and 2.25 Å. Of the host's atoms, these have drawn apart: S–Zr from 2.56 to 3.80 Å. The sheet bends by 0.2 Å across the cell."}, {"higher_by_eV": {"HSE06": 1.57}, "net_spin_μB": 1, "structure": "One N lies 1.28 Å from the sheet's middle plane, bridging two atoms, with 2 S at 1.73 Å and 2 Zr at 2.16 Å. Of the host's atoms, these have drawn apart: S–Zr from 2.56 to 3.03 Å and S–Zr from 2.56 to 3.83 Å."}]}, {"charge": -1, "method": "HSE06", "net_spin_μB": 0, "structure": "One N lies 0.88 Å from the sheet's middle plane, with 1 S at 1.68 Å and 3 Zr at 2.03 and 2.24 (×2) Å. Of the host's atoms, these have drawn apart: S–Zr from 2.56 to 3.68 Å. The sheet bends by 0.2 Å across the cell.", "Bader_charges_e": ["N -1.56"], "one_electron_levels_in_the_gap_eV": {"HSE06": [], "r²SCAN+rVV10 with spin–orbit coupling": []}, "charge_correction_eV": 0.42, "nearest_atoms": ["N 0.00 0.00 -0.95", "S 0.92 0.53 -2.25", "Zr -1.44 -0.83 0.22", "Zr 2.00 -0.81 -0.36", "Zr 0.31 2.14 -0.37", "S -1.49 1.37 1.45", "S 0.45 -1.97 1.45", "S 2.14 1.24 1.17", "S -1.57 -2.97 -1.34", "S -3.35 0.13 -1.34", "S 2.08 -3.06 -1.56", "S -1.61 3.33 -1.57"]}], "the_same_neutral_atoms_as_another_defect": {"lower_by_eV": {"HSE06": 0.33, "r²SCAN+rVV10": 0.11}, "method": "HSE06", "net_spin_μB": 1, "structure": "One N lies 0.81 Å from the sheet's middle plane, in line with a site of S along the normal, with 1 S at 1.64 Å and 3 Zr at 2.22 and 2.27 (×2) Å. Of the host's atoms, these have drawn apart: S–Zr from 2.56 to 3.48 Å (×2)."}, "run_times": ["r²SCAN+rVV10 single point in our DFT code (36 atoms): 11 s on 4 vCPUs (AMD EPYC).", "r²SCAN+rVV10 rough relaxations of the search, up to eight in turn, in our DFT code, 16 runs (37 atoms): 83 to 1,439 s each on 4 vCPUs (AMD EPYC 9755).", "relaxations with a learned potential, and not DFT (37 atoms): 10 s on one shared H100.", "r²SCAN+rVV10 single point in our DFT code, 6 runs (108 to 109 atoms): 44 to 163 s each on 16 vCPUs (AMD EPYC, AMD EPYC 9755, Intel Xeon 6975P-C).", "r²SCAN+rVV10 relaxation in our DFT code, 9 runs (109 atoms): 193 to 741 s each on 16 vCPUs (AMD EPYC 9755).", "HSE06 single point in our DFT code (108 atoms): 15 s on one H200.", "HSE06 relaxation in our DFT code, 13 runs (109 atoms): 14 to 34 s each on one H100.", "r²SCAN+rVV10 search for a lower electronic state in our DFT code, 6 runs (109 atoms): 396 to 522 s each on 16 vCPUs (AMD EPYC 9755).", "HSE06 search for a lower electronic state in our DFT code, 6 runs (109 atoms): 36 to 71 s each on one H100.", "screened hybrid single point in our DFT code (108 atoms): 37 s on one H200.", "screened hybrid single point with a search for a lower electronic state in our DFT code, 4 runs (109 atoms): 49 to 204 s each on one H100.", "rev-vdW-DF2 single point in our DFT code (108 atoms): 35 s on 16 vCPUs (AMD EPYC).", "rev-vdW-DF2 relaxation with a search for a lower electronic state in our DFT code, 4 runs (109 atoms): 188 to 508 s each on 16 vCPUs (AMD EPYC 9755).", "r²SCAN+rVV10 spin–orbit single point in our DFT code (108 atoms): 15 s on one H200.", "r²SCAN+rVV10 spin–orbit single point with a search for a lower electronic state in our DFT code, 4 runs (109 atoms): 19 to 44 s each on one H100."]}